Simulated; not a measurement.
{"formula": "Li2Mg[B6O7(OH)6]2·2H2O", "space_group": "P-1", "property": "spin–orbit splittings at the band edges", "method": {"name": "r²SCAN with spin–orbit coupling", "program": "dft", "known_error": "In our tests on 11 semiconductors with no atom heavier than tellurium, r²SCAN's split-off energies were typically 5% under the measured ones (in Carrier and Wei, arXiv:cond-mat/0403409), while its gaps are usually too narrow, and its spin splittings have had only one test against measurement (Sakano et al., arXiv:1205.3005)."}, "notes": ["The bands, and so the gap, were made self-consistent with spin–orbit coupling, with no atom moved.", "The crystal has an inversion, which with time reversal keeps every level twofold, so no band's spins are split.", "Coordinates of k are in the reciprocal axes of the conventional cell.", "The remaining notes are on the crystal's structure and ground state.", "The gap in r²SCAN+rVV10 is typically 20 to 30% too narrow, by our tests."], "values": {"r²SCAN_gap_without_the_coupling_eV": 6.72, "r²SCAN_gap_with_the_coupling_eV": 6.72, "valence_top_at": "near k = (0.33, 0, 0.33)", "conduction_bottom_at": "Γ", "valence_spin_splitting_meV": 0, "valence_spin_splitting_coefficient_α_eV_Å": 0, "conduction_spin_splitting_meV": 0, "conduction_spin_splitting_coefficient_α_eV_Å": 0}, "structure": {"cell": {"a": 6.881, "b": 9.044, "c": 9.25, "alpha": 70.53, "beta": 87.92, "gamma": 68.82}, "sites": [["Li", "2i", 0.2627, 0.7404, 0.7867], ["Mg", "1a", 0, 0, 0], ["H", "2i", 0.0667, 0.0259, 0.2689], ["H", "2i", 0.1015, 0.2674, 0.1705], ["H", "2i", 0.3025, 0.0474, 0.4324], ["H", "2i", 0.3397, 0.7643, 0.1585], ["H", "2i", 0.3456, 0.0281, 0.0567], ["H", "2i", 0.3588, 0.3806, 0.1638], ["H", "2i", 0.4138, 0.3445, 0.0132], ["H", "2i", 0.4964, 0.56, 0.6138], ["B", "2i", 0.0444, 0.502, 0.8255], ["B", "2i", 0.1094, 0.1133, 0.6531], ["B", "2i", 0.1379, 0.6524, 0.255], ["B", "2i", 0.2223, 0.6894, 0.4946], ["B", "2i", 0.2534, 0.2143, 0.8424], ["B", "2i", 0.4874, 0.0558, 0.6899], ["O", "2i", 0.0338, 0.8144, 0.4821], ["O", "2i", 0.0374, 0.6454, 0.8516], ["O", "2i", 0.0642, 0.9736, 0.7706], ["O", "2i", 0.0852, 0.2468, 0.7245], ["O", "2i", 0.1335, 0.5065, 0.2248], ["O", "2i", 0.2095, 0.7616, 0.125], ["O", "2i", 0.2184, 0.1009, 0.9879], ["O", "2i", 0.2355, 0.3747, 0.8526], ["O", "2i", 0.272, 0.6022, 0.3935], ["O", "2i", 0.3099, 0.0193, 0.3377], ["O", "2i", 0.3232, 0.0536, 0.6144], ["O", "2i", 0.3646, 0.6512, 0.6142], ["O", "2i", 0.4595, 0.1333, 0.7981], ["O", "2i", 0.4705, 0.3112, 0.119]], "relaxed_in": "r²SCAN+rVV10", "starting_structure": "a calculated one from the Materials Project"}, "ground_state": {"method": "r²SCAN+rVV10", "program": "dft", "energy_above_hull_meV_per_atom": 0, "magnetic_order": "none"}, "notes_on_the_results": {"notes": ["Without the coupling, neither edge is a threefold level that lies clear of the other bands, so no split-off energy is given."]}, "run_times": {"this_property": ["r²SCAN single point, 2 runs (59 atoms): 11 s (24 k-points) and 18 s (80 k-points) on 16 vCPUs (AMD EPYC).", "r²SCAN single point with band energies, 2 runs (59 atoms, 24 k-points): 12 s (bands at 22 k-points) and 41 s (bands at 107 k-points) on 16 vCPUs (AMD EPYC).", "r²SCAN+SOC single point with band energies (59 atoms, 24 k-points, with a search for the band edges over many further k-points): 43 s on 16 vCPUs (AMD EPYC).", "Together these used 33 vCPU-minutes."]}}